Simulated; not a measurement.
{"formula": "CdBeS2", "space_group": "Pna2_1", "property": "point defect", "of": {"defect": "interstitial S"}, "method": {"name": "HSE06 supercell at one k-point, with the atoms held where r²SCAN left them after a search in PBEsol, and corrected for its size", "program": "VASP 6.6.1, with our DFT code for the band gap and the permittivities, and pydefect 0.10.1 for the correction"}, "notes": ["Charges from +2 to −2 were calculated, in a supercell of 64 atoms whose images lie 11.8 Å apart. There, at one mean-value k-point, away from Γ, VASP relaxed 16 defect structures with PBEsol, and then, with r²SCAN, the best at each charge that the defect held. A relaxation stops, often at its first step in the second functional, once it is predicted to gain under 4 meV more in the first or 8 meV in the second, and that gain is counted. One that runs out of steps may have up to 50 meV left. The size correction (after Kumagai and Oba) uses a static permittivity of 8.5 to 9.1 by axis.", "VASP then ran HSE06 on six of the defect's structures and on the perfect cell, with the atoms held. Those are the states that were stable in r²SCAN or might become so, and the hybrid hasn't tested any other charge. The valence-band top is the perfect cell's highest level, moved by r²SCAN's step from its k-point to the true top, and the gap of 3.6 eV is HSE06's by our DFT code.", "Each charge's spin was chosen at a k-point that splits degenerate levels, and in PBEsol unless another came close there, so a higher one may be the true one. Only its likeliest places were calculated, so a lower one may have been missed. Only the nearest neighbours are listed, so longer bonds may be left out.", "The remaining notes are on the crystal's structure and ground state.", "The gap in r²SCAN is typically 20 to 30% too narrow, by our tests."], "caution": "Some of these results are doubtful; see the notes after them.", "values": {"host_band_gap_eV": 3.6, "stable_charges": [2, 1, 0, -2], "transition_levels": [{"charges": "+2/+1", "above_valence_band_eV": 0.57, "below_conduction_band_eV": 3.02}, {"charges": "+1/0", "above_valence_band_eV": 0.64, "below_conduction_band_eV": 2.96}, {"charges": "0/-2", "above_valence_band_eV": 3.25, "below_conduction_band_eV": 0.35}]}, "structure": {"cell": {"a": 6.443, "b": 7.657, "c": 6.196}, "sites": [["Cd", "4a", 0.0892, 0.1223, 0], ["Be", "4a", 0.0707, 0.6257, 0.0008], ["S", "4a", 0.0502, 0.596, 0.6592], ["S", "4a", 0.1111, 0.1543, 0.5927]], "relaxed_in": "r²SCAN", "starting_structure": "a calculated one from the Alexandria database"}, "ground_state": {"method": "r²SCAN", "program": "our DFT code", "energy_above_hull_meV_per_atom": 31, "magnetic_order": "none"}, "notes_on_the_results": {"notes": ["As the Fermi level rises through the gap, the defect's charge goes from +2 to +1, then 0, then −2. (+2/+1) lies 0.57 eV above the valence-band top and 3.02 eV below the conduction-band bottom. (+1/0) lies 0.64 eV above the valence-band top and 2.96 eV below the conduction-band bottom. (0/−2) lies 3.25 eV above the valence-band top and 0.35 eV below the conduction-band bottom. It takes more than one electron at once (negative U), and there the charge −1 lies 0.56 eV higher.", "Counting from the valence-band top, the study from r²SCAN's energies, in the same gap, has (+2/+1) at 0.47 eV; (+1/0) at 0.74 eV; (0/−2) at 3.22 eV.", "At a charge of −2, it has 1 Be at 2.05 Å and 2 Cd at 2.39 to 2.47 Å, and one S atom has moved 1.3 Å away from it. At a charge of 0, it has 1 Be at 1.99 Å and 1 S at 2.06 Å, and one S atom has moved 0.9 Å away from it. At a charge of +1, with one unpaired electron and 71% of the atoms' spin on two S, it has 1 S at 1.99 Å and 1 Be at 2.05 Å, and one S atom has moved 1.0 Å away from it. At a charge of +2, it has 2 S at 2.10 Å, and one S atom has moved 0.7 Å off its site.", "The charge +1 is stable by only 0.04 eV, which is within this method's error, so it may not be stable at all. HSE06 often makes so wide a gap too narrow, by a few tenths of an eV or, in the widest, by over 2 eV, so levels may lie further from one edge or both than is given, and one just inside the true gap may be missed."], "on_the_method": {"known_error": "This sort of defect wasn't checked systematically, but donors' levels deeper than 0.1 eV were 0.3 eV from measured ones on average, and anion vacancies' 0.5 eV."}}, "run_times": {"this_property": ["Our DFT code, r²SCAN single point (16 atoms, 36 k-points): 12 s on 4 vCPUs (AMD EPYC).", "Our DFT code, HSE06 single point (16 atoms, 3×3×3 k-mesh): 41 s on 16 vCPUs (AMD EPYC).", "Our DFT code, r²SCAN single point with band energies (16 atoms, 64 k-points, bands at 4 k-points): 17 s on 4 vCPUs (AMD EPYC).", "Our DFT code, r²SCAN DFPT Γ-point phonons, permittivity and Born charges with their ground state (16 atoms, 36 k-points, further k-points of its own for the field's response): 2.8 min on 4 vCPUs (Intel Xeon 6975P-C).", "pydefect, finite-size charge corrections, 27 runs: 2 to 4 s each on 4 vCPUs, summing to 62 s.", "Its runs, timed or not, include those on the perfect crystal, and the semilocal search for the defect's structures."]}}